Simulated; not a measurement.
{"formula": "CaV2O4", "space_group": "P2_1/c", "property": "a calculation that gave no result", "of": {"calculation": "a slab", "settings": {"faces": 3, "most_electrons": 3000, "hybrid_electrons": 1650, "states": true, "thickness": 12, "hybrid": true}, "face": "(0 1 1)", "cut": "1 of 2"}, "method": {"name": "a slab, for the crystal as relaxed in r²SCAN+U (U = 1 eV on V)", "program": "dft"}, "notes": ["The remaining notes are on the crystal's structure and ground state.", "In our tests on oxides, the gap in r²SCAN with a U missed measured ones by 0.5 eV on average, and was about as often too wide as too narrow.", "r²SCAN+U can choose the wrong magnetic order, or give one to a crystal that really has none.", "With a U, an order of the d orbitals can distort a crystal far more than it really does."], "structure": {"cell": {"a": 3.021, "b": 10.671, "c": 9.198, "beta": 90.84}, "sites": [["Ca", "4e", 0.2404, 0.154, 0.244], ["V", "4e", 0.2499, 0.1118, 0.5664], ["V", "4e", 0.2563, 0.6048, 0.581], ["O", "4e", 0.2225, 0.2188, 0.9782], ["O", "4e", 0.2484, 0.5725, 0.0819], ["O", "4e", 0.2583, 0.5253, 0.3835], ["O", "4e", 0.271, 0.6632, 0.7907]], "relaxed_in": "r²SCAN+U (U = 1 eV on V)", "starting_structure": "a measured one from the Crystallography Open Database"}, "ground_state": {"method": "r²SCAN+U", "program": "dft", "energy_above_hull_meV_per_atom": 0, "magnetic_order": "antiferromagnetic"}, "notes_on_the_results": {"notes": ["The slab of (0 1 1) gave no values. A run needed more time or memory than it was given.", "The remaining notes are on the crystal's structure and ground state.", "The crystal's relaxation began in space group Pnma with 28 atoms in the primitive cell, and didn't keep that symmetry."]}, "run_times": {"this_calculation": ["The learned potential PET-OMat, first guess at the structure, which DFT may not use (56 atoms): 10 s on 4 vCPUs (AMD EPYC).", "The learned potential PET-OMat, screening and relaxations of candidate slabs, 6 runs: from 8 s (at most 96 atoms) to 5.1 min (at most 200 atoms, 6 faces) on 16 vCPUs, summing to 10 min.", "r²SCAN+U relaxation in a fixed cell, 5 runs (56 atoms, spin-polarised): from 9.7 min (6 k-points, cell with vacuum, 8 steps) to 52 min (80 k-points, 7 steps) on 16 vCPUs (AMD EPYC), summing to 2.2 h.", "r²SCAN+U relaxation in a fixed cell, 3 runs (spin-polarised, cell with vacuum): from 55 min (112 atoms, 12 k-points, 8 steps) to 6.3 h (168 atoms, 12 k-points, 9 steps) on 32 vCPUs, summing to 11 h.", "r²SCAN+U single point, 7 runs (spin-polarised): from 47 s (56 atoms, 36 k-points) to 13 min (112 atoms, 6 k-points, cell with vacuum) on 16 vCPUs (AMD EPYC), summing to 28 min.", "r²SCAN+U single point, 3 runs (spin-polarised, cell with vacuum): from 19 min (112 atoms, 20 k-points) to 68 min (168 atoms, 15 k-points) on 32 vCPUs, summing to 1.8 h.", "r²SCAN+U single point with band energies (112 atoms, 20 k-points, bands at 17 k-points, spin-polarised, cell with vacuum): 38 min on 32 vCPUs (Intel Xeon).", "r²SCAN+U single point with band energies (56 atoms, 12 k-points, bands at 1 k-point, spin-polarised): 38 s on 16 vCPUs (AMD EPYC).", "HSE06 single point with band energies (56 atoms, 12 k-points, bands at 3 k-points, spin-polarised): 11 min on 32 vCPUs (AMD EPYC).", "HSE06 single point, with its SCF unconverged (56 atoms, 6 k-points, spin-polarised, cell with vacuum): 10 min on 16 vCPUs (AMD EPYC).", "HSE06 single point, with its SCF unconverged, 2 runs (112 atoms, 6 k-points, spin-polarised, cell with vacuum): 44 to 49 min each on 32 vCPUs (AMD EPYC).", "HSE06 single point (56 atoms, 6 k-points, spin-polarised, cell with vacuum): 2.3 h on 16 vCPUs (Intel Xeon).", "r²SCAN+U relaxation in a fixed cell, with its SCF unconverged (112 atoms, 6 k-points, spin-polarised, cell with vacuum): 33 min on 16 vCPUs (AMD EPYC).", "r²SCAN+U single point with band energies, out of memory (168 atoms, 15 k-points, bands at 17 k-points, spin-polarised, cell with vacuum): 63 min on 32 vCPUs (Intel Xeon).", "r²SCAN+U single point, with its SCF unconverged, 4 runs (168 atoms, 8 k-points, spin-polarised, cell with vacuum): 52 min to 3.4 h each on 32 vCPUs (AMD EPYC), summing to 9.1 h.", "r²SCAN+U single point, out of memory, 2 runs (168 atoms, 8 k-points, spin-polarised, cell with vacuum): 26 to 27 s each on 32 vCPUs (AMD EPYC).", "Together these used 917 vCPU-hours."]}}